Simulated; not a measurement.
{"formula": "RbLiBiF6", "space_group": "P-31c", "property": "band gap", "method": {"name": "HSE06, without phonons or spin–orbit coupling, but for the values that name the coupling", "program": "dft", "known_error": "We have no test on such magnets, and in our tests on 44 magnetic insulators of 3d metals HSE06 missed the measured gap by 0.7 eV on average."}, "notes": ["Whether the gap is direct is judged in the zone of the magnetic cell, which is twice as large as the crystal's primitive cell and folds its bands.", "That is with the moments along c, and is only an estimate, since a magnet's band edges may be other states in the two methods.", "The remaining notes are on the crystal's structure and ground state.", "r²SCAN can choose the wrong magnetic order, or give one to a crystal that really has none."], "caution": "The crystal's structure or ground state is in some doubt; see the notes after the results.", "structure": {"cell": {"a": 5.545, "c": 12.252}, "sites": [["Rb", "2b", 0, 0, 0], ["Li", "2c", "1/3", "2/3", 0.25], ["Bi", "2d", "2/3", "1/3", 0.25], ["F", "12i", 0.0116, 0.3848, 0.1543]], "relaxed_in": "r²SCAN", "starting_structure": "a calculated one from the Alexandria database"}, "values": {"band_gap_eV": 1.47, "gap_type": "indirect", "least_direct_gap_eV": 1.6, "band_gap_with_spin_orbit_eV": 1.47, "sizes_of_the_largest_moments_within_atomic_spheres_μB": {"Bi": 0.15, "F": 0.12}}, "ground_state": {"method": "r²SCAN", "program": "dft", "energy_above_hull_meV_per_atom": 87, "band_gap_eV": 0.56, "band_gap_with_spin_orbit_eV": 0.56, "magnetic_order": "antiferromagnetic"}, "notes_on_the_results": {"notes": ["Spin–orbit coupling doesn't change the gap in r²SCAN on this structure, and so is taken not to change HSE06's.", "The coupling changes the ground state's gap by at most a third, and on average narrows its direct gaps by under a third of the least one, so the bands are taken not to be inverted by it.", "The remaining notes are on the crystal's structure and ground state.", "Each spin is spread over several atoms or lies between them. The spin density's absolute value adds up to 1.09 μB per formula unit, and the moments within atomic spheres, without their signs, to 0.85. The state that counts as parallel spins has a net moment of 1.00 μB per formula unit.", "The ground state's band edges weren't searched for again with spin–orbit coupling, so its gap with that may be too wide.", "By the formula's charges, its Bi has a partly filled s shell, so in the real crystal those ions may split into two valences, and have no moments. In our tests the lowest forms of BaBiO₃, SrBiO₃ and BiO₂ had two Bi sites and no moments.", "Another opposed order of its spins, which wasn't relaxed, may lie as low, and would have somewhat different moments and bands."]}, "run_times": {"this_property": ["HSE06 single point with band energies (36 atoms, 18 k-points, bands at 6 k-points, spin-polarised): 1.8 min on 32 vCPUs (Intel Xeon)."]}}